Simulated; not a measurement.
{"formula": "SrLaNi2As2", "space_group": "P-3m1", "property": "Bader charges", "method": {"name": "r²SCAN, with Bader's analysis of the density", "program": "our DFT code", "known_error": "In our tests on over 100 crystals, our DFT code's and VASP's mean charges of an element differed by 0.01 e in the median, and by about 0.3 e at most, in perchlorates, where our DFT code's match a calculation with all the electrons."}, "notes": ["A Bader charge is not an oxidation state: in a salt it's usually smaller, and in an alloy it also counts how the atoms share the space.", "Our own script averages the atoms' charges, and gives any maximum of the density on a bond between two like atoms of a non-metal or metalloid to those atoms.", "Electrons between the atoms, as in an electride, count as an atom's unless the density has a maximum there."], "structure": {"cell": {"a": 4.113, "c": 8.621}, "sites": [["Sr", "1a", 0, 0, 0], ["La", "1b", 0, 0, 0.5], ["Ni", "2d", "1/3", "2/3", 0.2645], ["As", "2d", "1/3", "2/3", 0.7452]], "relaxed_in": "r²SCAN", "starting_structure": "a calculated one from the Open Quantum Materials Database"}, "values": {"mean_charges_e": {"Sr": 1.4, "La": 1.57, "Ni": -0.34, "As": -1.15}, "mean_basin_volumes_Å3": {"Sr": 18.8, "La": 21.3, "Ni": 17.2, "As": 25.9}}, "ground_state": {"method": "r²SCAN", "program": "our DFT code", "energy_above_hull_meV_per_atom": 15, "magnetic_order": "none"}, "run_times": {"this_property": ["Our DFT code, r²SCAN single point with Bader charges (6 atoms, 882 k-points): 22 s on 4 vCPUs (AMD EPYC)."]}}